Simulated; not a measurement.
{"subject": "Diffusion of B as an interstitial along the coincidence interface of Si-terminated CoSi2(111) with Ta-terminated WC-type TaN(0001)", "series": ["Interstitials diffusing along the coincidence interface of Si-terminated CoSi2(111) with Ta-terminated WC-type TaN(0001), in which the moving element changes", "Diffusion of B as an interstitial along interfaces of CoSi2 (fluorite), in which the liner or cap changes"], "method": "Plane-wave PAW r²SCAN, at a cutoff of 510 eV, with no spin–orbit coupling, zero-point energy, tunnelling or entropy. The periodic cell has 189 sites and one defect, 9.9 Å from its images. Its size is fixed, as are the atoms at its second interface, 15.5 Å away through the CoSi2 and 11.0 Å on the other side. The perfect crystal's cell has 96 sites, and meshes that are about as dense. A learned potential proposed the defect's forms and the hops between them, some of several atoms at once, from 4.5 Å into the CoSi2, where heights are negative, to 1.0 Å beyond the interface. The guest wasn't tried on the sites of the TaN or inside that, where it may lie lower. An optimiser of ours then relaxed on r²SCAN's forces the forms that might be lowest, and the forms and saddles of the lowest routes, aiming at 0.03 eV/Å, on 4 k-points and with a Gaussian smearing of 0.25 eV. Those runs had no spin. Hops in which atoms pass from site to site in a ring round the cell, or that take an antisite about half its width from the rest of the defect, were left out. Each relaxed hop was traced from end to end, in steps that move no atom by more than about 1 Å, so a short one may have no points but its ends and its top. No frequencies were calculated. Each energy is a single point on 24 k-points, with a search for lower electronic states, extrapolated from a smearing of 0.15 eV. There the program solves a few k-points and interpolates to the rest, and the search's trials take a coarser mesh. The other methods are such single points on r²SCAN's deciding structures, on 24 k-points, scaled to their own volume of CoSi2: PBEsol (480 eV, lengths × 0.9993) and RPBE (480 eV, lengths × 1.0144). Lengths, charges and moments are r²SCAN's. A route is a chain of hops that carries B on without end, at least partly along the named direction, and its migration barrier is its highest point over that defect's lowest form. Each migration barrier counts from the lowest state in its own cell, so where the interface binds the mover it can have a higher one than the crystal and still carry more.", "known_errors": "In random cases without a gap, a second search, twice as hard and on another potential, changed the easiest direction's value by 0.03 eV on average (2% of the mean value), and by over 0.1 eV in 4 of 32, and the other direction's by 0.02 eV on average (1% of the mean value), and by over 0.1 eV in 3 of 32. In tests, mostly of metals' grain boundaries, a new search in a cell of about twice the area changed the easiest direction's value by 0.15 eV on average (8% of the mean value), and by over 0.1 eV in 7 of 12, and the other direction's by 0.13 eV on average (6% of the mean value), and by over 0.1 eV in 3 of 11. One ordered boundary or interface at 0 K isn't a real one, which is more disordered and has many routes. ", "lab_check": "This sort missed its lab check, of activation energies along wires' interfaces. Differences between liners or caps were off by 0.39 eV, or 128% of their measured size. Real liners and caps are often amorphous, and ours are crystals.", "clean_interface": {"method": "r²SCAN", "surface_cells_of_wire_and_partner": [7, 12], "angle_between_their_shortest_lattice_vectors_deg": 10.9, "wire_strain_percent": 0, "partner_principal_strains_percent": [-2.2, -2.2], "wire_thickness_A": 15.5, "partner_thickness_A": 11.0, "wire_atoms_in_a_full_layer": 21, "wire_atoms_added_at_the_interface": 0, "wires_outer_layers": [{"atoms": 21, "spacing_from_the_partners_first_layer_A": 2.78}], "pairs_across_the_interface": {"Co-N": {"shortest_A": 3.96}, "Co-Ta": {"shortest_A": 2.75, "within_3.55_A": {"pairs_per_nm2": 21.0, "mean_A": 3.06}}, "Si-N": {"shortest_A": 3.57}, "Si-Ta": {"shortest_A": 2.42, "within_3.37_A": {"pairs_per_nm2": 25.7, "mean_A": 2.79}}}, "a_layer_of_the_wire": "It has 3 planes, over which its values are means. The outermost plane is 2.15 Å from the partner's first layer.", "work_of_separation_J_m2": 3.88, "work_of_parting_one_layer_within_the_wire_J_m2": 2.96, "found_by": "learned potentials' searches over translations and the number of the wire's formula units, with the lowest forms relaxed in r²SCAN. The orientation and termination were chosen, and the interface was kept sharp."}, "doubts": ["Some of these results are doubtful; see the notes after them."], "in_the_perfect_crystal": [{"defect": "B as an interstitial", "searched": {"PET-MAD": {"starts": 27, "forms": 3, "paths": 43}, "r²SCAN": {"forms": 3, "paths": 2, "further_tops_looked_at": 3}}, "forms": [{"form": "A", "B": {"neighbours_A": {"Si": [2.19, 2.24, 2.27, 2.28, 2.28, 2.32, 2.32, 2.32]}, "next_atom_beyond_those_A": 3.66, "Voronoi_volume_A3": 10.2, "Bader_charge_e": -1.62}, "antisites": ["B on Co"], "atoms_between_sites": ["Co"], "host_atoms_well_off_their_sites": 1, "over_the_lowest_form_eV": {"r²SCAN": 0.0}}, {"form": "B", "B": {"neighbours_A": {"Si": [1.87, 2.26, 2.27, 2.27], "Co": [2.05, 2.05, 2.05]}, "next_atom_beyond_those_A": 2.8, "Voronoi_volume_A3": 9.2, "Bader_charge_e": -0.98}, "over_the_lowest_form_eV": {"r²SCAN": 1.61}}, {"form": "C", "B": {"neighbours_A": {"Co": [1.84], "Si": [1.9]}, "next_atom_beyond_those_A": 2.27, "Voronoi_volume_A3": 11.7, "Bader_charge_e": -0.82}, "antisites": ["B on Si"], "atoms_between_sites": ["Si"], "host_atoms_well_off_their_sites": 1, "over_the_lowest_form_eV": {"r²SCAN": 2.42}}], "main_hops": [{"hop": 1, "between_forms": ["B", "B"], "atoms_that_move_A": [["B", 1.09]], "B_at_the_top": {"neighbours_A": {"Si": [2.01, 2.02], "Co": [2.05, 2.06]}, "next_atom_beyond_those_A": 2.5, "Voronoi_volume_A3": 9.5, "Bader_charge_e": -0.86}, "top_over_its_two_ends_eV": {"r²SCAN": [0.39, 0.39]}, "top_over_the_lowest_form_eV": {"r²SCAN": 2.0}}, {"hop": 2, "between_forms": ["B", "C"], "atoms_that_move_A": [["B", 1.26], ["Si", 1.16]], "B_at_the_top": {"neighbours_A": {"Co": [1.84], "Si": [1.9]}, "next_atom_beyond_those_A": 2.27, "Voronoi_volume_A3": 11.7, "Bader_charge_e": -0.82}, "top": "Its higher end, as no barrier was found between the two.", "top_over_its_two_ends_eV": {"r²SCAN": [0.81, -0.01]}, "top_over_the_lowest_form_eV": {"r²SCAN": 2.42}}], "lowest_route_in_any_direction": {"hops_in_a_repeat": 4, "repeat_A": 3.76, "highest_hop": 2, "migration_barrier_eV": {"r²SCAN": 2.42, "PBEsol": 2.4, "RPBE": 2.08}}}], "at_the_interface": [{"defect": "B as an interstitial", "searched": {"PET-MAD": {"starts": 207, "forms": 84, "paths": 283}, "r²SCAN": {"forms": 13, "paths": 8, "further_tops_looked_at": 12}}, "forms": [{"form": "A", "B": {"height_A": -0.54, "neighbours_A": {"Co": [2.05, 2.15], "Si": [2.1, 2.1], "Ta": [2.34, 2.39, 2.39]}, "next_atom_beyond_those_A": 2.64, "Voronoi_volume_A3": 9.7, "Bader_charge_e": -1.07}, "over_the_lowest_form_eV": {"r²SCAN": 0.0}}, {"form": "B", "B": {"height_A": -0.51, "neighbours_A": {"Si": [2.01, 2.12], "Co": [2.04, 2.1], "Ta": [2.28, 2.38, 2.42]}, "next_atom_beyond_those_A": 2.77, "Voronoi_volume_A3": 9.7, "Bader_charge_e": -1.27}, "atoms_between_sites": ["B", "Si"], "host_atoms_well_off_their_sites": 1, "over_the_lowest_form_eV": {"r²SCAN": 0.08}}, {"form": "C", "B": {"height_A": -0.67, "neighbours_A": {"Si": [1.98, 2.13, 2.26, 2.47], "Co": [2.09, 2.13], "Ta": [2.32, 2.42, 2.45]}, "next_atom_beyond_those_A": 2.99, "Voronoi_volume_A3": 9.1, "Bader_charge_e": -1.42}, "over_the_lowest_form_eV": {"r²SCAN": 0.53}}, {"form": "D", "B": {"height_A": -0.39, "neighbours_A": {"Co": [1.95], "Si": [2.05, 2.18, 2.45], "Ta": [2.18, 2.38, 2.38]}, "next_atom_beyond_those_A": 3.03, "Voronoi_volume_A3": 10.9, "Bader_charge_e": -1.2}, "over_the_lowest_form_eV": {"r²SCAN": 0.9}}, {"form": "E", "B": {"height_A": -0.42, "neighbours_A": {"Co": [1.95], "Si": [2.12, 2.16, 2.26], "Ta": [2.18, 2.32, 2.55]}, "next_atom_beyond_those_A": 2.98, "Voronoi_volume_A3": 10.7, "Bader_charge_e": -1.18}, "atoms_between_sites": ["B", "Co", "Co", "Co", "Si", "Si", "Si", "Si", "Si"], "host_atoms_well_off_their_sites": 6, "over_the_lowest_form_eV": {"r²SCAN": 1.13}}, {"form": "F", "B": {"height_A": -0.42, "neighbours_A": {"Co": [1.93], "Si": [2.11, 2.15, 2.25], "Ta": [2.17, 2.23]}, "next_atom_beyond_those_A": 2.88, "Voronoi_volume_A3": 10.3, "Bader_charge_e": -1.39}, "atoms_between_sites": ["B", "Co"], "host_atoms_well_off_their_sites": 1, "over_the_lowest_form_eV": {"r²SCAN": 1.39}}], "main_hops": [{"hop": 1, "between_forms": ["E", "F"], "atoms_that_move_A": [["Co", 0.74]], "Co_at_the_top": {"height_A": -1.71, "neighbours_A": {"Si": [2.23, 2.25, 2.29, 2.3, 2.31, 2.34, 2.35], "Ta": [2.86]}, "next_atom_beyond_those_A": 3.49, "Voronoi_volume_A3": 11.5, "Bader_charge_e": -1.08}, "top_over_its_two_ends_eV": {"r²SCAN": [0.28, 0.02]}, "top_over_the_lowest_form_eV": {"r²SCAN": 1.41}}, {"hop": 2, "between_forms": ["A", "F"], "atoms_that_move_A": [["B", 2.31], ["Co", 0.99]], "B_at_the_top": {"height_A": -0.33, "neighbours_A": {"Co": [1.87], "Si": [2.03, 2.27], "Ta": [2.12, 2.18]}, "next_atom_beyond_those_A": 2.58, "Voronoi_volume_A3": 10.6, "Bader_charge_e": -1.32}, "top_over_its_two_ends_eV": {"r²SCAN": [1.62, 0.23]}, "top_over_the_lowest_form_eV": {"r²SCAN": 1.62}}, {"hop": 3, "between_forms": ["D", "C"], "atoms_that_move_A": [["B", 2.54]], "B_at_the_top": {"height_A": -0.37, "neighbours_A": {"Co": [1.94], "Si": [1.94, 2.22], "Ta": [2.07, 2.36]}, "next_atom_beyond_those_A": 2.44, "Voronoi_volume_A3": 10.3, "Bader_charge_e": -1.52}, "top_over_its_two_ends_eV": {"r²SCAN": [0.73, 1.1]}, "top_over_the_lowest_form_eV": {"r²SCAN": 1.63}}, {"hop": 4, "between_forms": ["E", "C"], "atoms_that_move_A": [["B", 2.96], ["Co", 1.05], ["Co", 1.0], ["Si", 1.0]], "B_at_the_top": {"height_A": -0.47, "neighbours_A": {"Si": [1.94, 2.23, 2.35], "Co": [2.02], "Ta": [2.18, 2.29]}, "next_atom_beyond_those_A": 2.59, "Voronoi_volume_A3": 10.3, "Bader_charge_e": -1.37}, "top_over_its_two_ends_eV": {"r²SCAN": [0.74, 1.33]}, "top_over_the_lowest_form_eV": {"r²SCAN": 1.86}}], "lowest_route_along_[-101]": {"highest_hop": 4, "migration_barrier_eV": {"r²SCAN": 1.86, "PBEsol": 1.83, "RPBE": 1.64}}, "lowest_route_along_[1-21]": {"highest_hop": 4, "migration_barrier_eV": {"r²SCAN": 1.86, "PBEsol": 1.83, "RPBE": 1.64}}}], "result": {"in the perfect crystal": {"migration_barrier_eV": {"r²SCAN": 2.42, "PBEsol": 2.4, "RPBE": 2.08}}, "along [-101]": {"migration_barrier_eV": {"r²SCAN": 1.86, "PBEsol": 1.83, "RPBE": 1.64}}, "along [1-21]": {"migration_barrier_eV": {"r²SCAN": 1.86, "PBEsol": 1.83, "RPBE": 1.64}}, "segregation_energy_eV_negative_if_bound": {"r²SCAN": -1.02, "PBEsol": -1.01, "RPBE": -1.1}, "easiest_top_over_the_lowest_state_in_the_perfect_crystal_eV": {"r²SCAN": 0.85, "PBEsol": 0.81, "RPBE": 0.54}, "easiest_direction_less_the_perfect_crystal_eV": {"r²SCAN": -0.55, "PBEsol": -0.57, "RPBE": -0.44}, "agreement": "The methods agree on the sign. In r²SCAN, PBEsol and RPBE the migration barrier is lower along the interface. They span 0.13 eV, or 23% of the largest.", "with_the_segregation_energy_counted": {"about": "That difference plus the segregation energy is the change in the activation energy of the flux that this defect carries, while it's dilute and in equilibrium with the perfect crystal. A strongly bound one soon fills its sites, and then gains less. Another defect may carry more.", "easiest_direction_less_the_perfect_crystal_eV": {"r²SCAN": -1.57, "PBEsol": -1.58, "RPBE": -1.54}, "agreement": "The methods agree on the sign. In r²SCAN, PBEsol and RPBE that flux has a lower activation energy along the interface. They span 0.04 eV, or 3% of the largest."}, "log10_rates": {"about": "The common logarithm of (kT/h) exp(−E/kT), per second, with that migration barrier as E. The prefactor is assumed, and entropies and correlation are left out, so it may be off by a few powers of ten. It's for a defect that is already there.", "at_100_C": {"easiest direction": {"r²SCAN": -12.2, "PBEsol": -11.8, "RPBE": -9.3, "spread": 2.9}, "perfect crystal": {"r²SCAN": -19.8, "PBEsol": -19.5, "RPBE": -15.2, "spread": 4.6}}, "at_400_C": {"easiest direction": {"r²SCAN": -0.8, "PBEsol": -0.6, "RPBE": 0.9, "spread": 1.7}, "perfect crystal": {"r²SCAN": -5.0, "PBEsol": -4.8, "RPBE": -2.4, "spread": 2.6}}}}, "structures": {"of": "B as an interstitial, at the interface, relaxed in r²SCAN", "cell_A": [[9.3964, 3.255, 0.0], [-7.5171, 6.51, 0.0], [-0.1639, 0.9145, 26.5371]], "interface_at_z_A": 13.27, "symbols": "Si Si Si Si Si Si Si Co Co Co Co Co Co Co Si Si Si Si Si Si Si N N N N N N N N N N N N Ta Ta Ta Ta Ta Ta Ta Ta Ta Ta Ta Ta Si Si Si Si Si Si Si Co Co Co Co Co Co Co Si Si Si Si Si Si Si Si Si Si Si Si Si Si Co Co Co Co Co Co Co Si Si Si Si Si Si Si Si Si Si Si Si Si Si Co Co Co Co Co Co Co Si Si Si Si Si Si Si Si Si Si Si Si Si Si Co Co Co Co Co Co Co Si Si Si Si Si Si Si Ta Ta Ta Ta Ta Ta Ta Ta Ta Ta Ta Ta N N N N N N N N N N N N Ta Ta Ta Ta Ta Ta Ta Ta Ta Ta Ta Ta N N N N N N N N N N N N Ta Ta Ta Ta Ta Ta Ta Ta Ta Ta Ta Ta B", "lowest_form_A": [[1.67, 10.32, 25.23], [-2.22, 3.85, 25.54], [-4.14, 7.26, 25.21], [1.7, 3.81, 25.21], [-0.37, 7.23, 25.24], [5.19, 3.73, 25.2], [3.33, 7.01, 25.23], [-0.28, 9.35, 25.7], [5.3, 6.03, 25.63], [-5.94, 5.94, 25.7], [-0.35, 2.76, 25.63], [-2.2, 6.02, 25.65], [3.42, 2.76, 26.13], [1.46, 6.03, 25.7], [7.32, 3.99, 0.1], [-3.95, 4.06, 0.1], [1.69, 0.74, 0.13], [-0.13, 4.01, 0.1], [-2.02, 7.27, 0.14], [3.58, 4.04, 0.13], [1.71, 7.27, 0.1], [3.73, 4.38, 21.62], [-0.01, 7.63, 21.68], [0.94, 4.9, 21.61], [1.87, 2.2, 21.62], [-2.83, 8.19, 21.63], [-1.88, 5.46, 21.58], [-0.97, 2.74, 21.58], [-4.71, 6.03, 21.6], [5.61, 6.57, 21.57], [6.53, 3.84, 21.6], [1.85, 9.8, 21.67], [2.8, 7.1, 21.67], [5.26, 4.99, 23.02], [1.55, 8.18, 23.33], [2.44, 5.46, 23.11], [3.42, 2.76, 23.17], [-1.25, 8.77, 23.11], [-0.32, 5.97, 23.08], [0.57, 3.22, 23.02], [-3.07, 6.56, 23.03], [-2.21, 3.84, 23.08], [8.09, 4.4, 23.07], [-5.94, 7.06, 23.11], [4.4, 7.66, 23.07], [-5.82, 5.11, 1.58], [-0.19, 1.85, 1.57], [-2.05, 5.12, 1.58], [3.57, 1.86, 1.79], [1.69, 5.12, 1.58], [-0.17, 8.38, 1.59], [5.45, 5.12, 1.57], [1.7, 7.29, 2.35], [7.33, 4.04, 2.34], [-3.94, 4.03, 2.34], [1.66, 0.76, 2.38], [-0.19, 4.02, 2.34], [-2.03, 7.27, 2.38], [3.57, 4.07, 2.38], [1.67, 9.45, 3.16], [-2.07, 2.95, 3.14], [-3.94, 6.19, 3.14], [1.68, 2.95, 3.15], [-0.16, 6.18, 3.15], [5.46, 2.96, 3.15], [3.58, 6.23, 3.15], [-3.96, 4.04, 4.66], [-5.84, 7.3, 4.68], [-0.2, 4.04, 4.66], [-2.07, 7.31, 4.68], [3.55, 4.05, 4.68], [1.68, 7.3, 4.66], [7.32, 4.05, 4.66], [3.55, 6.21, 5.44], [1.67, 9.48, 5.44], [-2.09, 2.96, 5.44], [-3.96, 6.22, 5.42], [1.67, 2.96, 5.44], [-0.2, 6.21, 5.44], [5.44, 2.98, 5.44], [3.56, 8.39, 6.16], [-0.21, 1.88, 6.21], [-2.08, 5.13, 6.2], [3.56, 1.88, 6.19], [1.67, 5.13, 6.21], [-0.2, 8.39, 6.2], [5.43, 5.14, 6.23], [-2.12, 2.98, 7.72], [-3.94, 6.26, 7.7], [1.65, 2.97, 7.72], [-0.21, 6.22, 7.73], [5.43, 3.01, 7.72], [3.54, 6.2, 7.73], [1.66, 9.49, 7.73], [5.42, 5.15, 8.57], [3.59, 8.38, 8.45], [-0.27, 1.92, 8.55], [-2.09, 5.14, 8.51], [3.56, 1.94, 8.49], [1.65, 5.12, 8.54], [-0.24, 8.4, 8.5], [-3.96, 4.06, 9.31], [-5.85, 7.32, 9.1], [-0.22, 4.09, 9.34], [-2.12, 7.32, 9.29], [3.53, 4.08, 9.33], [1.68, 7.32, 9.17], [7.28, 4.04, 9.3], [-0.29, 1.92, 10.78], [-2.12, 5.14, 10.69], [3.49, 1.92, 10.74], [1.63, 5.16, 10.8], [-0.26, 8.42, 10.72], [5.4, 5.16, 10.83], [3.6, 8.43, 10.69], [7.18, 3.92, 11.76], [-3.81, 4.06, 11.88], [-5.94, 7.37, 11.31], [-0.31, 4.21, 11.91], [-2.21, 7.25, 11.7], [3.48, 4.17, 11.81], [1.75, 7.38, 11.42], [-2.03, 2.74, 12.24], [-4.3, 6.3, 12.25], [1.66, 2.9, 12.22], [-0.05, 6.57, 12.18], [5.24, 2.94, 12.16], [3.58, 6.38, 12.18], [1.73, 9.55, 12.22], [5.33, 4.94, 14.15], [1.55, 8.1, 14.34], [2.48, 5.44, 14.33], [3.44, 2.78, 14.31], [-1.23, 8.68, 14.34], [-0.32, 5.94, 14.5], [0.56, 3.3, 14.45], [-3.11, 6.58, 14.43], [-2.2, 3.89, 14.42], [8.12, 4.35, 14.34], [-5.97, 7.12, 14.27], [4.39, 7.66, 14.36], [3.75, 4.38, 15.75], [0.0, 7.62, 15.87], [0.94, 4.9, 15.9], [1.87, 2.21, 15.8], [-2.82, 8.2, 15.84], [-1.9, 5.47, 15.91], [-0.97, 2.73, 15.86], [-4.71, 6.02, 15.82], [5.61, 6.55, 15.8], [6.56, 3.83, 15.77], [1.87, 9.78, 15.79], [2.82, 7.07, 15.81], [5.31, 4.92, 17.22], [1.56, 8.17, 17.28], [2.5, 5.46, 17.27], [3.44, 2.75, 17.25], [-1.26, 8.72, 17.27], [-0.32, 6.0, 17.33], [0.61, 3.28, 17.3], [-3.15, 6.56, 17.29], [-2.22, 3.83, 17.29], [8.13, 4.37, 17.26], [-5.97, 7.09, 17.25], [4.37, 7.63, 17.26], [3.75, 4.38, 18.71], [-0.01, 7.64, 18.75], [0.94, 4.92, 18.74], [1.87, 2.2, 18.72], [-2.83, 8.19, 18.73], [-1.89, 5.46, 18.74], [-0.96, 2.74, 18.72], [-4.72, 6.01, 18.72], [5.61, 6.55, 18.71], [6.56, 3.84, 18.71], [1.86, 9.8, 18.73], [2.8, 7.09, 18.73], [5.3, 4.92, 20.15], [1.55, 8.18, 20.23], [2.49, 5.47, 20.19], [3.43, 2.75, 20.18], [-1.27, 8.72, 20.19], [-0.32, 6.01, 20.19], [0.61, 3.29, 20.17], [-3.15, 6.56, 20.17], [-2.21, 3.84, 20.16], [8.12, 4.37, 20.17], [-5.97, 7.09, 20.18], [4.36, 7.64, 20.17], [-1.79, 5.52, 12.73]], "top_of_the_easiest_route_A": [[1.67, 10.32, 25.23], [-2.22, 3.85, 25.54], [-4.14, 7.26, 25.21], [1.7, 3.81, 25.21], [-0.37, 7.23, 25.24], [5.19, 3.73, 25.2], [3.33, 7.01, 25.23], [-0.28, 9.35, 25.7], [5.3, 6.03, 25.63], [-5.94, 5.94, 25.7], [-0.35, 2.76, 25.63], [-2.2, 6.02, 25.65], [3.42, 2.76, 26.13], [1.46, 6.03, 25.7], [7.32, 3.99, 0.1], [-3.95, 4.06, 0.1], [1.69, 0.74, 0.13], [-0.13, 4.01, 0.1], [-2.02, 7.27, 0.14], [3.58, 4.04, 0.13], [1.71, 7.27, 0.1], [3.73, 4.38, 21.62], [-0.01, 7.63, 21.68], [0.94, 4.9, 21.61], [1.87, 2.2, 21.62], [-2.83, 8.19, 21.63], [-1.88, 5.46, 21.58], [-0.97, 2.74, 21.58], [-4.71, 6.03, 21.6], [5.61, 6.57, 21.57], [6.53, 3.84, 21.6], [1.85, 9.8, 21.67], [2.8, 7.1, 21.67], [5.26, 4.99, 23.02], [1.55, 8.18, 23.33], [2.44, 5.46, 23.11], [3.42, 2.76, 23.17], [-1.25, 8.77, 23.11], [-0.32, 5.97, 23.08], [0.57, 3.22, 23.02], [-3.07, 6.56, 23.03], [-2.21, 3.84, 23.08], [8.09, 4.4, 23.07], [-5.94, 7.06, 23.11], [4.4, 7.66, 23.07], [-5.69, 5.14, 1.59], [-0.06, 1.89, 1.58], [-1.92, 5.14, 1.58], [3.75, 1.91, 1.79], [1.81, 5.16, 1.59], [-0.06, 8.41, 1.58], [5.57, 5.16, 1.57], [1.84, 7.33, 2.34], [7.47, 4.08, 2.34], [-3.79, 4.07, 2.35], [1.82, 0.81, 2.37], [-0.03, 4.05, 2.35], [-1.87, 7.29, 2.39], [3.72, 4.12, 2.38], [1.84, 9.5, 3.13], [-1.9, 2.99, 3.15], [-3.77, 6.24, 3.16], [1.86, 3.0, 3.18], [0.01, 6.22, 3.15], [5.62, 2.99, 3.14], [3.73, 6.28, 3.13], [-3.63, 4.14, 4.66], [-5.5, 7.39, 4.69], [0.12, 4.11, 4.66], [-1.74, 7.36, 4.68], [3.86, 4.13, 4.68], [1.98, 7.4, 4.65], [7.63, 4.14, 4.64], [3.88, 6.33, 5.4], [2.01, 9.59, 5.42], [-1.74, 3.04, 5.45], [-3.61, 6.31, 5.46], [2.0, 3.04, 5.49], [0.16, 6.27, 5.44], [5.76, 3.03, 5.41], [3.9, 8.5, 6.17], [0.16, 1.98, 6.26], [-1.71, 5.22, 6.22], [3.91, 1.97, 6.24], [2.06, 5.22, 6.23], [0.15, 8.47, 6.15], [5.76, 5.22, 6.12], [-1.59, 3.11, 7.73], [-3.44, 6.39, 7.74], [2.15, 3.1, 7.78], [0.3, 6.32, 7.72], [5.9, 3.06, 7.68], [4.0, 6.38, 7.68], [2.18, 9.64, 7.7], [5.87, 5.26, 8.39], [4.05, 8.58, 8.46], [0.28, 2.02, 8.7], [-1.55, 5.27, 8.56], [4.06, 2.05, 8.57], [2.21, 5.29, 8.57], [0.35, 8.48, 8.43], [-3.49, 4.18, 9.08], [-5.27, 7.46, 9.34], [0.37, 4.23, 9.33], [-1.51, 7.49, 9.26], [4.09, 4.22, 9.32], [2.26, 7.46, 9.29], [7.72, 4.14, 9.0], [0.62, 2.18, 10.9], [-1.22, 5.44, 10.79], [4.26, 2.14, 10.82], [2.42, 5.4, 10.84], [0.55, 8.65, 10.68], [6.08, 5.34, 10.64], [4.22, 8.6, 10.68], [8.09, 4.36, 11.16], [-3.15, 4.31, 11.3], [-5.07, 7.45, 11.82], [0.55, 4.41, 11.83], [-1.23, 7.66, 11.62], [4.24, 4.26, 11.81], [2.57, 7.55, 11.84], [-1.33, 3.11, 12.17], [-2.98, 6.51, 11.94], [2.32, 3.21, 12.23], [0.65, 6.62, 12.18], [6.34, 3.41, 12.21], [4.52, 6.44, 12.24], [2.19, 9.76, 12.22], [5.21, 4.86, 14.35], [1.46, 8.14, 14.34], [2.39, 5.42, 14.15], [3.39, 2.68, 14.4], [-1.35, 8.64, 14.4], [-0.48, 5.96, 14.35], [0.5, 3.29, 14.31], [-3.26, 6.54, 14.45], [-2.39, 3.84, 14.35], [8.04, 4.37, 14.24], [-6.02, 7.09, 14.39], [4.22, 7.58, 14.49], [3.66, 4.36, 15.79], [-0.09, 7.6, 15.84], [0.85, 4.89, 15.76], [1.79, 2.19, 15.83], [-2.89, 8.15, 15.9], [-1.99, 5.44, 15.87], [-1.06, 2.74, 15.77], [-4.8, 5.98, 15.89], [5.53, 6.51, 15.85], [6.5, 3.81, 15.8], [1.78, 9.78, 15.8], [2.66, 7.06, 15.83], [5.24, 4.9, 17.26], [1.48, 8.16, 17.28], [2.42, 5.44, 17.24], [3.36, 2.74, 17.28], [-1.32, 8.7, 17.29], [-0.39, 5.98, 17.27], [0.55, 3.28, 17.24], [-3.21, 6.53, 17.31], [-2.27, 3.81, 17.26], [8.06, 4.36, 17.24], [-6.04, 7.08, 17.29], [4.29, 7.61, 17.31], [3.69, 4.37, 18.72], [-0.05, 7.62, 18.74], [0.88, 4.91, 18.7], [1.82, 2.2, 18.72], [-2.88, 8.18, 18.74], [-1.93, 5.45, 18.72], [-1.0, 2.73, 18.7], [-4.77, 6.0, 18.74], [5.58, 6.54, 18.72], [6.52, 3.83, 18.71], [1.81, 9.79, 18.73], [2.74, 7.08, 18.74], [5.28, 4.92, 20.16], [1.52, 8.17, 20.23], [2.46, 5.46, 20.18], [3.4, 2.75, 20.19], [-1.29, 8.71, 20.19], [-0.34, 6.0, 20.18], [0.59, 3.29, 20.16], [-3.17, 6.55, 20.17], [-2.23, 3.83, 20.16], [8.1, 4.37, 20.17], [-6.0, 7.09, 20.19], [4.34, 7.64, 20.18], [5.25, 8.48, 12.8]]}, "notes_on_the_results": {"doubts": ["For B as an interstitial, at the interface: at its highest point in either direction the two sides have sheared by 0.7 Å, which one defect couldn't do to a wide interface, so that barrier may depend on the cell's width.", "For B as an interstitial, in the perfect crystal: its lowest form has an atom on another element's site, and might come apart. Such forms weren't sought systematically, so other cells may have one that was missed. In r²SCAN, at the relaxations' settings, it lies 1.57 eV under the lowest relaxed form with none, from which its barriers would be that much lower. Its routes don't pass that form, so its barriers assume equilibrium between the forms, and leaving it may take more.", "For B as an interstitial, in the perfect crystal: its route in any direction passes a form with an atom on another element's site, and such routes weren't sought systematically.", "For B as an interstitial, in the perfect crystal: its lowest form also has Co of the clean cell over 0.7 Å from any site, as when the guest pushes an atom aside or takes its place."]}, "run_times": ["search for forms and paths on the learned potential PET-MAD, 2 runs (97 to 190 atoms): 3 to 5,953 s each on 16 vCPUs (AMD EPYC).", "force constants on the learned potential PET-MAD, from which DFT's optimiser starts, 8 runs (190 atoms): 62 to 507 s each on 8 vCPUs (AMD EPYC, Intel Xeon).", "r²SCAN relaxations of forms, paths and saddles in the DFT code, 11 runs (190 atoms): 13 to 186 s each on one H100.", "search for forms and paths on the learned potential PET-MAD, 16 runs (97 to 190 atoms): 2 to 5,518 s each on 8 vCPUs (AMD EPYC, Intel Xeon).", "r²SCAN single point, with a search for lower electronic states, in the DFT code, 10 runs (190 atoms): 71 to 84 s each on one H100.", "PBEsol stresses of the perfect crystal, for its lattice, in the DFT code (3 atoms): 6 s on 16 vCPUs (AMD EPYC).", "PBEsol single point, with a search for lower electronic states, in the DFT code, 2 runs (190 atoms): 35 to 42 s each on one H100.", "RPBE stresses of the perfect crystal, for its lattice, in the DFT code (3 atoms): 6 s on 16 vCPUs (AMD EPYC).", "RPBE single point, with a search for lower electronic states, in the DFT code, 2 runs (190 atoms): 33 to 41 s each on one H100.", "r²SCAN single point, with a search for lower electronic states, in the DFT code (189 atoms): 73 s on one H200.", "PBEsol single point, with a search for lower electronic states, in the DFT code (189 atoms): 31 s on one H200.", "RPBE single point, with a search for lower electronic states, in the DFT code (189 atoms): 32 s on one H200.", "r²SCAN relaxations of forms, paths and saddles in the DFT code, 7 runs (97 atoms): 127 to 658 s each on 8 vCPUs (AMD EPYC, AMD EPYC 9755, Intel Xeon, Intel Xeon 6975P-C).", "r²SCAN single point, with a search for lower electronic states, in the DFT code, 6 runs (96 to 97 atoms): 340 to 712 s each on 8 vCPUs (AMD EPYC, AMD EPYC 9755, Intel Xeon).", "PBEsol single point, with a search for lower electronic states, in the DFT code, 3 runs (96 to 97 atoms): 219 to 327 s each on 8 vCPUs (AMD EPYC, AMD EPYC 9755).", "RPBE single point, with a search for lower electronic states, in the DFT code, 3 runs (96 to 97 atoms): 174 to 347 s each on 8 vCPUs (AMD EPYC, AMD EPYC 9755)."]}